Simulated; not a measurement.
{"series": "Zr on W's site in different crystals", "what_changes": "the host, in order of its band gap", "about": "These values are gathered from the members' own records, and the series may have further members that aren't given here. A pair of members is compared in the methods that have both. The methods disagree on it if two put it in opposite orders, each by more than any stated margin, and it's otherwise too close to tell if one is within that margin. Signs are counted likewise. A percentage is null where the mean size is within the margin. Agreement between methods doesn't show that they're right.", "quantities": [{"quantity": "the acceptor level, at which it turns negative, in eV above the valence-band top", "methods_and_checks": ["Each member is one guest atom in a supercell at one k-point, corrected for the cell's size, and usually by a larger cell in r²SCAN, which in narrow gaps has four. With VASP its structures were searched for in PBEsol and relaxed in r²SCAN, with rVV10 where that is named. The hybrids HSE06 and DD-RSH-CAM, in our DFT code, start mainly from those and from each other's, and r²SCAN's levels are set against HSE06's band edges, so the three aren't independent. Spin–orbit coupling is left out. Where an element has several sites, members may be on different ones. A value that isn't settled is left out, and the members' own records have further doubts. On 104 measured levels r²SCAN was 14% of the gap off on average, which passed our mark. It missed on 3d metals on a site and in Ge. On 105 measured levels HSE06 was 13% of the gap off on average, which passed our mark. It missed on 3d metals on a site, on interstitials and in Ge. On 98 measured levels DD-RSH-CAM was 16% of the gap off on average, which passed our mark. It missed on 3d metals on a site, on interstitials, in Ge, on single acceptors, on interstitial hydrogen and on 3d metals. The tests of the method as it's run here weren't blind: the calculation, and our rules for which values count, were refined after results on those cases had been seen, though nothing was fitted to them. In earlier blind tests against measurement, all three passed our mark on hydrogen and missed it on single donors, and r²SCAN passed it on 3d metals and missed it on single acceptors. A level in the gap is never negative, so the tally of signs says nothing here."], "members": [{"member": "WSe2 (P6_3/mmc)", "r²SCAN+rVV10": 0.29, "HSE06": 0.18, "DD-RSH-CAM": 0.22}, {"member": "WS2 (P6_3/mmc)", "note": "It isn't settled in r²SCAN+rVV10.", "HSE06": 0.13, "DD-RSH-CAM": 0.19}], "agreement": {"margin": 0.05, "all methods": {"on_each_member's_sign": {"agree": 2, "disagree": 0}, "on_each_pair's_order": {"agree": 0, "disagree": 0, "too_close_to_tell": 1}}, "DD-RSH-CAM against HSE06": {"on_each_member's_sign": {"agree": 2, "disagree": 0}, "on_each_pair's_order": {"agree": 0, "disagree": 0, "too_close_to_tell": 1}, "mean_difference": 0.05, "mean_absolute_difference_as_percent_of_the_mean_size": 32.3, "mean_absolute_difference_in_changes_between_members_as_percent_of_their_mean_size": null}}}, {"quantity": "formation energy from the elements at 0 K, with the Fermi level in mid-gap, in eV", "methods_and_checks": ["The guest comes from its element at 0 K, and any atom that it replaces returns to its own, so no compound limits their chemical potentials. The Fermi level is in the middle of HSE06's gap, and each method has its own lowest charge there. The elements have r²SCAN's structures and magnetic orders in each method, but for weak moments and moves worth under 0.05 eV, and any change that r²SCAN found in a larger supercell is added in each. Unless it's noted otherwise, the r²SCAN and rev-vdW-DF2 values are VASP's, shifted by our DFT code's difference from it on single points in r²SCAN. The HSE06 value comes from the same code and supercells as its levels, with no dispersion forces. The rev-vdW-DF2 value comes from single points in VASP on r²SCAN's structures and spins, at each charge within 0.5 eV of the lowest in r²SCAN. HSE06's and rev-vdW-DF2's formation energies haven't been checked against measurements."], "members": [{"member": "WSe2 (P6_3/mmc)", "note": "HSE06's value rests on elemental W and Zr, and a hybrid is poorly suited to a metal with partly filled d bands.", "r²SCAN+rVV10": -1.88, "HSE06": -1.91, "rev-vdW-DF2": -1.6}, {"member": "WS2 (P6_3/mmc)", "note": "HSE06's value rests on elemental W and Zr, and a hybrid is poorly suited to a metal with partly filled d bands.", "r²SCAN+rVV10": -1.68, "HSE06": -1.79, "rev-vdW-DF2": -1.49}, {"member": "WO3 (P2_1/c)", "note": "The shift of VASP's values is 0.44 eV upwards.", "r²SCAN": -0.23, "rev-vdW-DF2": -0.09}], "agreement": {"margin": 0.1, "all methods": {"on_each_member's_sign": {"agree": 2, "disagree": 0, "too_close_to_tell": 1}, "on_each_pair's_order": {"agree": 1, "disagree": 0}}, "r²SCAN+rVV10 against rev-vdW-DF2": {"on_each_member's_sign": {"agree": 2, "disagree": 0}, "on_each_pair's_order": {"agree": 1, "disagree": 0}, "mean_difference": -0.235, "mean_absolute_difference_as_percent_of_the_mean_size": 15.2, "mean_absolute_difference_in_changes_between_members_as_percent_of_their_mean_size": 81.8}, "HSE06 against rev-vdW-DF2": {"on_each_member's_sign": {"agree": 2, "disagree": 0}, "on_each_pair's_order": {"agree": 1, "disagree": 0}, "mean_difference": -0.305, "mean_absolute_difference_as_percent_of_the_mean_size": 19.7, "mean_absolute_difference_in_changes_between_members_as_percent_of_their_mean_size": 9.1}}}]}